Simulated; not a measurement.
{"formula": "Ca2Pt4SnSb3", "space_group": "P-4m2", "property": "relaxed structure and formation energy", "method": {"name": "r²SCAN", "program": "our DFT code", "known_error": "On compounds other than oxides and halides in our tests, it missed measured formation enthalpies by 0.06 eV per atom and volumes by 1.6% on average. Its competing phases and elements may have used any of our builds. Put on one zero, their energies agreed within 0.13 meV per atom in nine of ten, but about one magnetic run in fifty ended in another state."}, "notes": ["A learned potential took the relaxation's first steps, and DFT finished it. No distortion of lower symmetry was looked for, except any that an order of spins or orbitals brings, so the crystal may be unstable against one.", "The values with spin–orbit coupling rest on a further run, with no atom moved. All the others leave it out. In our tests on six compounds, our DFT code and VASP differed by 0.01 eV per atom on average in the coupling's effect on the formation energy.", "The hull is built from a list of measured and predicted phases of these elements, in the same method. Most of those were relaxed by a learned potential and then loosely by DFT, which in a few left the potential's cell as it was.", "In our tests the cohesive energies of 22 transition metals missed by 0.4 eV per atom on average, and a compound carries its elements' errors in proportion.", "The states at the Fermi level are averaged over about 0.1 eV.", "A label such as Pt1 counts that element's sites, in the structure's order.", "Our list of phases has no other structure of this formula, so none was compared.", "r²SCAN puts grey tin, the reference for Sn, about 0.1 eV per atom too far below white tin, the metal (against the real difference in Mehl et al., arXiv:2010.07168). So a metal's formation energy can be about 0.1 eV too high for each Sn atom, as our fit to measured intermetallics also finds, with a wide scatter. That changes its energy above the hull only where elemental Sn is a competing phase."], "structure": {"cell": {"a": 4.572, "c": 10.76}, "sites": [["Ca", "2g", 0, 0.5, 0.2333], ["Pt", "1a", 0, 0, 0], ["Pt", "1b", 0.5, 0.5, 0], ["Pt", "2g", 0, 0.5, 0.6304], ["Sn", "1c", 0.5, 0.5, 0.5], ["Sb", "1d", 0, 0, 0.5], ["Sb", "2g", 0, 0.5, 0.8708]], "relaxed_in": "r²SCAN", "before_relaxation": {"source": "a calculated one from the Alexandria database", "space_group": "P-4m2", "cell": {"a": 4.593, "c": 10.911}, "sites": [["Ca", "2g", 0, 0.5, 0.2308], ["Pt", "1a", 0, 0, 0], ["Pt", "1b", 0.5, 0.5, 0], ["Pt", "2g", 0, 0.5, 0.6324], ["Sn", "1c", 0.5, 0.5, 0.5], ["Sb", "1d", 0, 0, 0.5], ["Sb", "2g", 0, 0.5, 0.8705]]}}, "values": {"formation_energy_eV_per_atom": -0.78, "energy_above_hull_meV_per_atom": 93, "cohesive_energy_eV_per_atom": 4.56, "band_gap_eV": 0.0, "states_at_fermi_level_per_eV_per_atom": 0.48, "unenhanced_sommerfeld_coefficient_mJ_per_K2_per_mol_of_atoms": 1.13, "density_g_per_cm3": 9.93, "volume_Å3_per_atom": 22.49, "magnetic_order": "none", "formation_energy_with_spin_orbit_eV_per_atom": -0.749, "band_gap_with_spin_orbit_eV": 0.0, "states_at_fermi_level_with_spin_orbit_per_eV_per_atom": 0.47, "dimensions_of_bonding": 3, "is_polar": false, "nearest_neighbours_Å": {"Pt–Sb": 2.59, "Pt–Sn": 2.68, "Ca–Pt": 3.4}, "neighbours": {"Ca": "8 Pt (4 at 3.40 and 4 at 3.55 Å), 6 Sb (4 at 3.42 and 2 at 3.67 Å) and 2 Sn at 3.67 Å [1 more Sb at 3.90 Å]", "Pt1 and Pt2": "4 Sb at 2.68 Å, 4 Pt at 3.23 Å and 4 Ca at 3.40 Å", "Pt3": "3 Sb (1 at 2.59 and 2 at 2.68 Å), 2 Sn at 2.68 Å and 4 Ca at 3.55 Å", "Sn": "4 Pt at 2.68 Å, 4 Sb at 3.23 Å and 4 Ca at 3.67 Å [distorted cuboctahedron]", "Sb1": "4 Pt at 2.68 Å, 4 Sn at 3.23 Å and 4 Ca at 3.67 Å [distorted cuboctahedron]", "Sb2": "5 Pt (1 at 2.59 and 4 at 2.68 Å) and 4 Ca at 3.42 Å [1 more Ca at 3.90 Å]"}, "lowest_mixture_of_other_formulas": [{"formula": "CaPtSb", "space_group": "Pnma", "share_of_atoms": 0.5, "formation_energy_eV_per_atom": -1.086, "structure_is_from": "the Materials Project"}, {"formula": "PtSb2", "space_group": "Pa-3", "share_of_atoms": 0.2, "formation_energy_eV_per_atom": -0.53, "structure_is_from": "the Materials Project"}, {"formula": "PtSn", "space_group": "P6_3/mmc", "share_of_atoms": 0.2, "formation_energy_eV_per_atom": -0.607, "structure_is_from": "the Materials Project"}, {"formula": "CaPt2", "space_group": "Fd-3m", "share_of_atoms": 0.1, "formation_energy_eV_per_atom": -1.024, "structure_is_from": "the Materials Project"}], "energy_above_that_mixture_meV_per_atom": 93}, "notes_on_the_results": {"notes": ["The formation energy is relative to fcc Ca, fcc Pt, grey Sn and rhombohedral Sb.", "No lower state came from starting with parallel or opposed spins."]}, "run_times": {"relaxation_and_ground_state": ["The learned potential PET-MAD, first guess at the structure, which DFT may not use (10 atoms): 17 s on 4 vCPUs (AMD EPYC).", "Our DFT code, r²SCAN single point, 8 runs: from 18 s (10 atoms, 144 k-points, light settings) to 92 s (20 atoms, 72 k-points, spin-polarised, light settings) on 4 vCPUs (Intel Xeon), summing to 5.8 min.", "Our DFT code, r²SCAN single point, 2 runs (20 atoms, 72 k-points, spin-polarised, light settings): 45 to 46 s each on 16 vCPUs (Intel Xeon).", "Our DFT code, r²SCAN relaxation, 2 runs (10 atoms): 16 s (192 k-points, 4 steps) and 27 s (384 k-points, 5 steps) on 16 vCPUs (Intel Xeon).", "Our DFT code, r²SCAN single point with band energies (10 atoms, 196 k-points, bands at 121 k-points): 27 s on 16 vCPUs (Intel Xeon).", "Our DFT code, r²SCAN single point with density of states (10 atoms, 147 k-points, 1,176-point k-mesh for the density of states): 19 s on 16 vCPUs (Intel Xeon).", "Our DFT code, r²SCAN+SOC single point with density of states (10 atoms, 147 k-points, 1,176-point k-mesh for the density of states): 1.8 min on 16 vCPUs (Intel Xeon).", "Together these used 1.7 vCPU-hours."]}}